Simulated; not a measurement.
{"formula": "K2BaMgSb2", "space_group": "Pmc2_1", "property": "Mössbauer parameters", "of": {"nucleus": "121Sb"}, "method": {"name": "r²SCAN+rVV10", "program": "dft", "known_error": "In our tests its isomer shifts missed 16 measured ones by 0.5 mm/s on average, and its quadrupole couplings missed 83 measured ones of various elements, three of them Sb's, by 10% in the median."}, "notes": ["The parameters are for atoms at rest. Velocities are for the γ ray of 37.13 keV. The coupling is eQVzz, for the ground level's tabulated quadrupole moment Q of −543 mb (Stone, IAEA, INDC(NDS)-0833, 2021). A site's number counts its element's sites in the structure's order.", "The isomer shift is against InSb, from the density at the nucleus by a straight line that is fitted to the measured shifts of 16 sites. In our tests that line put InSb itself at +0.47 mm/s, and not at zero. How well it ranks similar crystals hasn't been tested.", "Spin–orbit coupling is left out, which can move the gradients at and beside Sb. In our tests it moved some heavy elements' by next to nothing, and Bi's in Bi₂Se₃ by over half.", "Where the asymmetry is near 1, the signs and Vzz's axis say little.", "The remaining notes are on the crystal's structure and ground state.", "Without spin–orbit coupling, a narrow gap in r²SCAN+rVV10 of a compound of Sb, Te, Hg or Tl can be too wide as well as too narrow.", "With spin–orbit coupling a gap in r²SCAN+rVV10 is usually too narrow, so it needn't be nearer the real one than the gap without."], "structure": {"cell": {"a": 5.089, "b": 9.8, "c": 8.508}, "sites": [["K", "2a", 0, 0.1581, 0], ["K", "2b", 0.5, 0.0757, 0.3201], ["Ba", "2a", 0, 0.4473, 0.3351], ["Mg", "2b", 0.5, 0.3221, 0.686], ["Sb", "2a", 0, 0.1844, 0.6045], ["Sb", "2b", 0.5, 0.3891, 0.0448]], "relaxed_in": "r²SCAN+rVV10", "starting_structure": "a calculated one, made by putting other elements into a structure from the Materials Project or the Crystallography Open Database and relaxing it with the learned potential PET-OMat"}, "values": {"sites": {"Sb1": {"isomer_shift_mm_per_s": 1.18, "quadrupole_coupling_mm_per_s": 5.49, "Vzz_1e21_V_per_m2": -12.5, "asymmetry": 0.93, "Vzz_axis": "at 88° to its shortest bond (to Mg)"}, "Sb2": {"isomer_shift_mm_per_s": 1.2, "quadrupole_coupling_mm_per_s": 7.2, "Vzz_1e21_V_per_m2": -16.4, "asymmetry": 0.76, "Vzz_axis": "along a"}}, "mean_isomer_shift_mm_per_s": 1.19}, "ground_state": {"method": "r²SCAN+rVV10", "program": "dft", "energy_above_hull_meV_per_atom": 16, "magnetic_order": "none"}, "notes_on_the_results": {"notes": ["By Löwdin's projections, Sb1's valence shell holds 1.71 s and 4.66 p electrons, of which the p orbital along the axis of Vzz holds 1.60 electrons, and the two across it 1.53 each on average; Sb2's valence shell holds 1.62 s and 4.40 p electrons, of which the p orbital along the axis of Vzz holds 1.49 electrons, and the two across it 1.46 each on average. These counts move charge from anions to cations, so they compare only between sites with like neighbours, and to about 0.03 electron. In our tests an imbalance of under 0.2 electron followed the gradient poorly. In a few test crystals an s electron was worth about −19 mm/s of shift, and a p electron +1."]}, "run_times": {"this_property": ["r²SCAN+rVV10 single point with electric field gradients (12 atoms, 90 k-points): 60 s on 4 vCPUs (Intel Xeon).", "r²SCAN+rVV10 single point (12 atoms, 90 k-points): 96 s on 4 vCPUs (Intel Xeon).", "Together these used 10 vCPU-minutes."]}}